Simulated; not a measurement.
{"formula": "Ca3NpN4", "space_group": "I4/mmm", "property": "electric field gradients and quadrupole couplings", "method": {"name": "r²SCAN", "program": "dft", "known_error": "In our tests on 74 crystals, none a known magnet or with a U, 83 quadrupole couplings lay typically 10% from the measured ones, but small ones can be far off, and in four salts with nearly degenerate d orbitals Fe's Mössbauer splittings were mostly 1.6 to 3 times too large."}, "notes": ["The gradients are for atoms at rest. Vzz is the tensor's principal value of largest size. A coupling is the size of eQVzz/h, for the isotope's tabulated quadrupole moment Q (Stone, IAEA, INDC(NDS)-0833, 2021). A site's number counts its element's sites in the structure's order.", "Spin–orbit coupling is left out, which can move the gradients at and beside Np. In our tests it moved some heavy elements' by next to nothing, and Bi's in Bi₂Se₃ by over half.", "The gradients are those of the magnetic state, whose order, uneven filling of the orbitals or slight distortion can give a site a gradient or an asymmetry that the structure's symmetry forbids. Where it makes a site's atoms differ, the largest is given. An NQR line leaves out the hyperfine field of that order, which would split it.", "The remaining notes are on the crystal's structure and ground state.", "A partly filled 5f shell has several states in r²SCAN, and a calculation can end in one that is up to 0.1 eV per atom above the lowest, with another gap and another ranking of the magnetic orders. An order of the 5f electrons can distort a crystal far more here than it really does: in our tests it strained a cubic one by 3.5%.", "The ground state's moments on neptunium are the spins alone, without the orbital moments that spin–orbit coupling brings. The real moments on neptunium, and their order, may be quite different, or they may vanish.", "r²SCAN puts the filled 5f levels of neptunium too high and the empty ones too low, so the real gap may be much wider than r²SCAN's.", "With spin–orbit coupling a gap in r²SCAN is usually too narrow, so it needn't be nearer the real one than the gap without.", "r²SCAN can choose the wrong magnetic order, or give one to a crystal that really has none."], "values": {"sites": {"Ca1": {"Vzz_1e21_V_per_m2": 8.81, "asymmetry": 0.0, "isotope": "43Ca", "quadrupole_coupling_size_MHz": 8.69, "highest_NQR_line_MHz": 1.86}, "Ca2": {"Vzz_1e21_V_per_m2": -2.67, "asymmetry": 0.0, "isotope": "43Ca", "quadrupole_coupling_size_MHz": 2.64, "highest_NQR_line_MHz": 0.565}, "Np": {"Vzz_1e21_V_per_m2": null}, "N1": {"Vzz_1e21_V_per_m2": -1.62, "asymmetry": 0.33, "Vzz_axis": "along c (towards a neighbouring Ca)", "isotope": "14N", "quadrupole_coupling_size_MHz": 0.801, "highest_NQR_line_MHz": 0.666}, "N2": {"Vzz_1e21_V_per_m2": 0.77, "asymmetry": 0.0, "Vzz_axis": "along c (towards a neighbouring Np)", "isotope": "14N", "quadrupole_coupling_size_MHz": 0.381, "highest_NQR_line_MHz": 0.286}}}, "structure": {"cell": {"a": 4.859, "c": 9.856}, "sites": [["Ca", "2a", 0, 0, 0], ["Ca", "4d", 0, 0.5, 0.25], ["Np", "2b", 0, 0, 0.5], ["N", "4c", 0, 0.5, 0], ["N", "4e", 0, 0, 0.3]], "relaxed_in": "r²SCAN", "starting_structure": "a calculated one, made by putting other elements into a structure from the Materials Project or the Crystallography Open Database and relaxing it with the learned potential PET-OMat"}, "ground_state": {"method": "r²SCAN", "program": "dft", "energy_above_hull_meV_per_atom": 0, "magnetic_order": "antiferromagnetic"}, "notes_on_the_results": {"notes": ["In 10²¹ V/m², Vzz comes out as +23.1 (asymmetry 0.00) at Np. That isn't given as a value, since the f shell may be partly filled, and this calculation can't be relied on for which of its orbitals are filled.", "By Löwdin's projections, N1's p orbital along the axis of Vzz holds 1.45 electrons, and the two across it 1.35 each on average; N2's p orbital along the axis of Vzz holds 1.29 electrons, and the two across it 1.38 each on average. These counts move charge from anions to cations, so they compare only between sites with like neighbours, and to about 0.03 electron. In our tests an imbalance of under 0.2 electron followed the gradient poorly.", "The remaining notes are on the crystal's structure and ground state.", "The crystal's relaxation began in space group Fmm2 with 8 atoms in the primitive cell, and ended within 0.03 Å of the higher symmetry of space group I4/mmm."]}, "run_times": {"this_property": ["r²SCAN single point with electric field gradients (16 atoms, 216 k-points, spin-polarised): 25 s on 16 vCPUs (AMD EPYC).", "r²SCAN single point (16 atoms, 216 k-points, spin-polarised): 30 s on 16 vCPUs (AMD EPYC).", "Together these used 15 vCPU-minutes."]}}